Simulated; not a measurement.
{"formula": "Pd3Cu2Ga4", "space_group": "C2/m", "property": "relaxed structure and formation energy", "method": {"name": "r²SCAN", "program": "dft", "known_error": "On alloys and other crystals with few anions or none in our tests, it missed measured formation enthalpies by 0.05 eV per atom and volumes by 1.5% on average. Its competing phases and elements may have used any of our builds. Put on one zero, their energies agreed within 0.13 meV per atom in nine of ten, but about one magnetic run in fifty ended in another state."}, "notes": ["A learned potential took the relaxation's first steps, and DFT finished it. No distortion of lower symmetry was looked for, except any that an order of spins or orbitals brings, so the crystal may be unstable against one.", "The hull is built from a list of measured and predicted phases of these elements, in the same method. Most of those were relaxed by a learned potential and then loosely by DFT, which in a few left the potential's cell as it was.", "In our tests the cohesive energies of 22 transition metals missed by 0.4 eV per atom on average, and a compound carries its elements' errors in proportion.", "The states at the Fermi level are averaged over about 0.1 eV.", "A label such as Pd1 counts that element's sites, in the structure's order.", "The formation energy is relative to fcc Pd (ferromagnetic in r²SCAN, unlike the real metal; the moments lower that metal by about 10 meV per Pd atom), fcc Cu and α-Ga.", "Our list of phases has no other structure of this formula, so none was compared."], "structure": {"cell": {"a": 12.963, "b": 3.092, "c": 8.465, "beta": 131.3}, "sites": [["Pd", "2a", 0, 0, 0], ["Pd", "4i", 0.3528, 0, 0.3188], ["Cu", "4i", 0.3094, 0, 0.6534], ["Ga", "4i", 0.0359, 0, 0.3519], ["Ga", "4i", 0.3361, 0, 0.9898]], "relaxed_in": "r²SCAN", "before_relaxation": {"source": "a calculated one from the Alexandria database", "space_group": "C2/m", "cell": {"a": 12.677, "b": 3.31, "c": 8.438, "beta": 131.44}, "sites": [["Pd", "2a", 0, 0, 0], ["Pd", "4i", 0.3479, 0, 0.3185], ["Cu", "4i", 0.3149, 0, 0.6531], ["Ga", "4i", 0.0319, 0, 0.3544], ["Ga", "4i", 0.3359, 0, 0.9891]]}}, "values": {"formation_energy_eV_per_atom": -0.384, "energy_above_hull_meV_per_atom": 93, "cohesive_energy_eV_per_atom": 3.88, "band_gap_eV": 0.0, "states_at_fermi_level_per_eV_per_atom": 0.31, "unenhanced_sommerfeld_coefficient_mJ_per_K2_per_mol_of_atoms": 0.73, "density_g_per_cm3": 9.45, "volume_Å3_per_atom": 14.16, "magnetic_order": "none", "dimensions_of_bonding": 3, "is_polar": false, "nearest_neighbours_Å": {"Cu–Cu": 2.5, "Cu–Ga": 2.56, "Pd–Ga": 2.58}, "neighbours": {"Pd1": "6 Ga (4 at 2.58 and 2 at 2.70 Å), 4 Cu at 2.74 Å and 2 Pd at 3.09 Å", "Pd2": "7 Ga at 2.60 to 2.69 Å, 2 Cu at 2.74 Å and 3 Pd (1 at 2.92 and 2 at 3.09 Å)", "Cu": "2 Cu at 2.50 Å, 4 Ga (2 at 2.56, 1 at 2.63 and 1 at 2.67 Å) and 4 Pd at 2.74 Å", "Ga1": "3 Cu (2 at 2.56 and 1 at 2.67 Å), 5 Pd (2 at 2.63, 2 at 2.69 and 1 at 2.70 Å) and 4 Ga (2 at 2.83 and 2 at 3.09 Å)", "Ga2": "5 Pd (2 at 2.58, 2 at 2.60 and 1 at 2.65 Å), 1 Cu at 2.63 Å and 6 Ga (2 at 2.81, 2 at 2.83 and 2 at 3.09 Å)"}, "lowest_mixture_of_other_formulas": [{"formula": "PdGa", "space_group": "P2_13", "share_of_atoms": 0.667, "formation_energy_eV_per_atom": -0.656, "structure_is_from": "the Materials Project"}, {"formula": "Cu9Ga4", "space_group": "P-43m", "share_of_atoms": 0.251, "formation_energy_eV_per_atom": -0.118, "structure_is_from": "the Materials Project"}, {"formula": "Cu10Ga7", "space_group": "C2/m", "share_of_atoms": 0.082, "formation_energy_eV_per_atom": -0.121, "structure_is_by_analogy": true}], "energy_above_that_mixture_meV_per_atom": 93}, "notes_on_the_results": {"notes": ["No lower state came from starting with parallel spins."]}, "run_times": {"relaxation_and_ground_state": ["The learned potential PET-MAD, first guess at the structure, which DFT may not use (9 atoms): 12 s on 4 vCPUs (AMD EPYC).", "r²SCAN single point, 2 runs (9 atoms): 9 s (288 k-points, light settings) and 10 s (81 k-points, spin-polarised) on 4 vCPUs (AMD EPYC).", "r²SCAN single point, 3 runs (9 atoms): from 7 s (288 k-points, spin-polarised, light settings) to 18 s (768 k-points) on 16 vCPUs, summing to 41 s.", "r²SCAN relaxation, 2 runs (9 atoms): 17 s (288 k-points, 7 steps) and 31 s (768 k-points, 4 steps) on 16 vCPUs (Intel Xeon).", "r²SCAN single point with band energies (9 atoms, 375 k-points, bands at 501 k-points): 31 s on 16 vCPUs (Intel Xeon).", "Together these used 34 vCPU-minutes."]}}